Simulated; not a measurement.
{"material": "amorphous Y₀.₆Ca₀.₄O₁.₃ on GaN", "family": "amorphous insulators on GaN and silicon carbide", "design": {"channel": "GaN", "host": "Y", "guest": "Ca", "share": 0.4, "nitrogen": 0}, "what": "one cell of amorphous Y₀.₆Ca₀.₄O₁.₃", "formula": "Ca17Y26O56", "method": "Quenched from the melt with the learned potential PET-MAD, which also gave the vibrations, and relaxed with its cell in r²SCAN (our DFT code). The gap with vibrations is from one snapshot, so its difference from the gap at rest is noisy. A gap is at Γ. It passes over one filled level for every 20 anions, and up to as many empty ones that are spread over fewer than ten atoms. The optical permittivity is from r²SCAN in VASP.", "check_against_measurements": {"summary": "Barriers for holes were compared with 18 photoemission values from three groups, mostly of simple oxides on GaN. A change of insulator within one group's values was 0.63 eV off, against 1.03 eV for predicting no change, but among the metal oxides alone it was hardly better than predicting no change. Barriers for electrons failed the same check (1.6 eV off, no better than no change), and oxynitrides, the interface's own dipole and the other properties are unchecked.", "properties": {"barrier for holes": {"bar": "missed, with an error in a change of 0.63 eV, where 0.5 was allowed and predicting no change gives 1.03", "least_change_taken_as_resolved": "0.65 eV"}}, "failed": {"barrier for electrons": "an error in a change of 1.63 eV, against a bar of 0.50 and 1.60 for predicting no change"}}, "known_limit": "Against 12 measured cases on GaN and SiC, ten of this method's conduction edges were within about 0.8 eV, as often high as low. MgO's was about 3 eV too low, and that of an oxide of Al and Ti 1.5 eV too high. So a change in the barrier for electrons between insulators was no better than predicting none.", "caveats": ["By our own rule, a cell is partly crystallised if its cations' strongest Bragg peak is over half a perfect crystal's. Glassy ones have 0.15 to 0.4 of it, and some lie between.", "The hybrid's gaps of these glasses can miss those of real films by about 2 eV either way. Silica's is 9.9 eV against a measured 8.9 (Afanas'ev and Stesmans, 2000), and MgO's barriers on GaN are 2.3 eV for holes and 0.1 for electrons, against a measured 1.2 and 2.8 (Supardan and colleagues, 2019)."], "quench_ps": 13.8, "partly_crystallised": true, "density_g_cm3": 4.045, "optical_permittivity_zz": 3.477, "gap_ev": {"r2scan": 3.828, "hse06": 4.807, "dielectric_dependent_pbe0": 5.87, "dielectric_dependent_pbe0_with_vibrations": 5.566}, "cations": {"Ca": {"anions_around": 5.235, "median_bond_angstrom": 2.332}, "Y": {"anions_around": 5.692, "median_bond_angstrom": 2.258}}, "largest_force_left_ev_angstrom": 0.018, "structure_from_learned_potential": {"lattice_angstrom": [[11.694, 0.0, 0.0], [0.0, 11.694, 0.0], [0.0, 0.0, 11.694]], "sites_fractional": [["Y", 0.155, 0.424, 0.5523], ["Y", 0.76, 0.2266, 0.0132], ["O", 0.2734, 0.9901, 0.9134], ["Ca", 0.5751, 0.2239, 0.7958], ["Ca", 0.8378, 0.894, 0.5052], ["O", 0.8567, 0.9226, 0.2989], ["Y", 0.5738, 0.8828, 0.2912], ["Ca", 0.8574, 0.7388, 0.8114], ["O", 0.3039, 0.5632, 0.2272], ["O", 0.7918, 0.0784, 0.5685], ["Y", 0.3236, 0.6014, 0.0406], ["O", 0.3573, 0.3983, 0.5989], ["Y", 0.8764, 0.468, 0.1083], ["Ca", 0.7972, 0.1111, 0.2854], ["O", 0.4198, 0.8158, 0.3685], ["O", 0.9339, 0.4049, 0.9338], ["O", 0.8908, 0.7132, 0.4688], ["Y", 0.8543, 0.6997, 0.2911], ["O", 0.7881, 0.2389, 0.8123], ["O", 0.0393, 0.4065, 0.1798], ["Ca", 0.8719, 0.5484, 0.5525], ["Y", 0.2738, 0.7352, 0.3], ["Y", 0.1204, 0.3928, 0.0087], ["O", 0.1295, 0.2343, 0.93], ["O", 0.7101, 0.4259, 0.0222], ["O", 0.4602, 0.9922, 0.5937], ["O", 0.5859, 0.2441, 0.594], ["O", 0.0634, 0.731, 0.2751], ["Ca", 0.0086, 0.2589, 0.7933], ["O", 0.0399, 0.7797, 0.8876], ["Y", 0.2183, 0.161, 0.3194], ["O", 0.2579, 0.7641, 0.1098], ["Ca", 0.6928, 0.6606, 0.0467], ["O", 0.9928, 0.6319, 0.6811], ["Ca", 0.3817, 0.2055, 0.5933], ["Y", 0.5202, 0.4001, 0.0292], ["Y", 0.0688, 0.738, 0.0716], ["Y", 0.5992, 0.9332, 0.9561], ["O", 0.8933, 0.6618, 0.1001], ["Ca", 0.1244, 0.5299, 0.3039], ["O", 0.702, 0.7777, 0.2014], ["O", 0.1988, 0.6234, 0.4624], ["Y", 0.5933, 0.8189, 0.6361], ["Y", 0.8025, 0.2644, 0.5959], ["Ca", 0.0508, 0.095, 0.5562], ["Y", 0.7648, 0.4444, 0.836], ["O", 0.317, 0.1468, 0.161], ["O", 0.0027, 0.0563, 0.7473], ["O", 0.1563, 0.4429, 0.7446], ["O", 0.8237, 0.2858, 0.1833], ["O", 0.5565, 0.6384, 0.6443], ["O", 0.1399, 0.5806, 0.9852], ["O", 0.8, 0.5207, 0.2769], ["O", 0.5741, 0.221, 0.9955], ["O", 0.56, 0.4626, 0.4207], ["O", 0.0437, 0.9138, 0.4878], ["Y", 0.1449, 0.6361, 0.7977], ["Ca", 0.8026, 0.0256, 0.7575], ["O", 0.324, 0.3971, 0.991], ["O", 0.0291, 0.1359, 0.3319], ["Y", 0.8362, 0.9001, 0.1067], ["O", 0.3797, 0.2072, 0.7833], ["O", 0.0051, 0.4665, 0.4414], ["O", 0.5111, 0.5938, 0.0206], ["Y", 0.12, 0.9331, 0.8219], ["Y", 0.3336, 0.4053, 0.7919], ["Y", 0.6116, 0.072, 0.5106], ["O", 0.181, 0.8128, 0.6885], ["O", 0.6471, 0.8868, 0.4697], ["Y", 0.0465, 0.9336, 0.2985], ["O", 0.5206, 0.3455, 0.2086], ["O", 0.7178, 0.6167, 0.8581], ["O", 0.7542, 0.8389, 0.954], ["O", 0.2317, 0.951, 0.3022], ["O", 0.5116, 0.8235, 0.8233], ["O", 0.3333, 0.5965, 0.8375], ["O", 0.6099, 0.039, 0.8087], ["Ca", 0.3068, 0.932, 0.4896], ["Y", 0.677, 0.3851, 0.3068], ["O", 0.7465, 0.4374, 0.6469], ["O", 0.538, 0.4277, 0.813], ["Y", 0.5206, 0.6337, 0.8284], ["O", 0.0206, 0.9169, 0.1068], ["Ca", 0.5109, 0.1457, 0.1697], ["O", 0.5005, 0.951, 0.1182], ["Ca", 0.391, 0.4329, 0.3357], ["Ca", 0.3035, 0.9519, 0.11], ["Y", 0.0721, 0.7374, 0.5419], ["Ca", 0.3003, 0.1792, 0.9637], ["O", 0.2432, 0.1135, 0.5007], ["O", 0.7938, 0.2774, 0.411], ["O", 0.7484, 0.059, 0.0883], ["O", 0.21, 0.3447, 0.3783], ["Ca", 0.4119, 0.9907, 0.7781], ["O", 0.7688, 0.8488, 0.6846], ["O", 0.6058, 0.0788, 0.3259], ["Y", 0.9658, 0.3165, 0.3381], ["Y", 0.5543, 0.4535, 0.5997], ["O", 0.9956, 0.2819, 0.5927]]}, "structure_after_r2scan": {"lattice_angstrom": [[11.489, -0.072, 0.095], [-0.072, 11.735, -0.195], [0.095, -0.195, 11.844]], "sites_fractional": [["Y", 0.1576, 0.3449, 0.554], ["Y", 0.7732, 0.2373, 0.0087], ["O", 0.2802, 0.9875, 0.9328], ["Ca", 0.5737, 0.2116, 0.7961], ["Ca", 0.8329, 0.8947, 0.4987], ["O", 0.8447, 0.9273, 0.2922], ["Y", 0.5817, 0.8876, 0.2867], ["Ca", 0.8606, 0.748, 0.8072], ["O", 0.3013, 0.5683, 0.228], ["O", 0.7882, 0.0751, 0.5725], ["Y", 0.3157, 0.596, 0.0426], ["O", 0.3542, 0.3832, 0.6079], ["Y", 0.8829, 0.4764, 0.1078], ["Ca", 0.8014, 0.1194, 0.2797], ["O", 0.4154, 0.8363, 0.3439], ["O", 0.9333, 0.3721, 0.9526], ["O", 0.9031, 0.7148, 0.4645], ["Y", 0.8576, 0.7059, 0.2878], ["O", 0.7854, 0.243, 0.8044], ["O", 0.0481, 0.4178, 0.1831], ["Ca", 0.8874, 0.5532, 0.5517], ["Y", 0.2656, 0.7475, 0.2882], ["Y", 0.1208, 0.3719, 0.0157], ["O", 0.1215, 0.1925, 0.9567], ["O", 0.7128, 0.443, 0.0201], ["O", 0.4534, 0.999, 0.593], ["O", 0.5886, 0.242, 0.5972], ["O", 0.053, 0.7498, 0.2565], ["Ca", 0.0053, 0.2478, 0.8088], ["O", 0.0561, 0.7832, 0.8862], ["Y", 0.2209, 0.1637, 0.3126], ["O", 0.256, 0.7649, 0.099], ["Ca", 0.6905, 0.661, 0.0373], ["O", 0.0026, 0.6443, 0.6831], ["Ca", 0.3901, 0.1914, 0.6056], ["Y", 0.5239, 0.4027, 0.0312], ["Y", 0.0645, 0.7376, 0.0652], ["Y", 0.5781, 0.9252, 0.9354], ["O", 0.8867, 0.6641, 0.093], ["Ca", 0.1312, 0.5308, 0.3319], ["O", 0.7001, 0.771, 0.197], ["O", 0.1966, 0.6815, 0.4452], ["Y", 0.5912, 0.8132, 0.6322], ["Y", 0.8144, 0.2594, 0.5936], ["Ca", 0.0786, 0.0572, 0.6057], ["Y", 0.7504, 0.4436, 0.8277], ["O", 0.335, 0.148, 0.1636], ["O", 0.9908, 0.0474, 0.7866], ["O", 0.1438, 0.4112, 0.7725], ["O", 0.8217, 0.2992, 0.1822], ["O", 0.5537, 0.6306, 0.6414], ["O", 0.1238, 0.5655, 0.9928], ["O", 0.8238, 0.5202, 0.2879], ["O", 0.5798, 0.2279, 0.9906], ["O", 0.5584, 0.4584, 0.4221], ["O", 0.0278, 0.928, 0.4766], ["Y", 0.1309, 0.6058, 0.8119], ["Ca", 0.7972, 0.0234, 0.7555], ["O", 0.3219, 0.3905, 0.9931], ["O", 0.0282, 0.145, 0.299], ["Y", 0.8199, 0.9053, 0.102], ["O", 0.3719, 0.2109, 0.7904], ["O", 0.0205, 0.439, 0.4649], ["O", 0.504, 0.5954, 0.0124], ["Y", 0.0906, 0.9837, 0.9213], ["Y", 0.3323, 0.3962, 0.7945], ["Y", 0.6117, 0.07, 0.5095], ["O", 0.2031, 0.8974, 0.6391], ["O", 0.6401, 0.8831, 0.4676], ["Y", 0.0375, 0.9451, 0.293], ["O", 0.533, 0.3521, 0.205], ["O", 0.7182, 0.6194, 0.8479], ["O", 0.7425, 0.8433, 0.9476], ["O", 0.2249, 0.9663, 0.2972], ["O", 0.4931, 0.814, 0.8063], ["O", 0.3218, 0.5896, 0.8369], ["O", 0.6105, 0.0314, 0.8022], ["Ca", 0.3074, 0.9425, 0.4779], ["Y", 0.6872, 0.3903, 0.3108], ["O", 0.7561, 0.4365, 0.6407], ["O", 0.5459, 0.4259, 0.8102], ["Y", 0.515, 0.6286, 0.8219], ["O", 0.0117, 0.9274, 0.0874], ["Ca", 0.532, 0.1477, 0.1649], ["O", 0.5179, 0.9537, 0.113], ["Ca", 0.396, 0.434, 0.3236], ["Ca", 0.3231, 0.951, 0.1207], ["Y", 0.0788, 0.767, 0.5548], ["Ca", 0.3155, 0.175, 0.9706], ["O", 0.2326, 0.148, 0.5037], ["O", 0.7995, 0.2775, 0.4101], ["O", 0.7609, 0.0756, 0.0902], ["O", 0.2167, 0.3476, 0.3682], ["Ca", 0.3512, 0.9426, 0.7565], ["O", 0.769, 0.8437, 0.6773], ["O", 0.6089, 0.0815, 0.3268], ["Y", 0.9683, 0.3211, 0.3222], ["Y", 0.5568, 0.4429, 0.5972], ["O", 0.007, 0.2437, 0.6154]]}, "run_times": ["r²SCAN and HSE06 on the channel's crystal in our DFT code (4 atoms): 11 s on 16 vCPUs (Intel Xeon).", "melt, quench and vibrations of the glass with PET-MAD, 6 runs (99 atoms): 1,922 to 2,424 s each on 4 vCPUs (AMD EPYC).", "r²SCAN relaxation of the glass in our DFT code, 6 runs (99 atoms): 143 to 501 s each on 16 vCPUs (AMD EPYC).", "levels of the glass in our DFT code, once with HSE06 and twice with dielectric-dependent PBE0, 6 runs (99 atoms): 235 to 423 s each on 16 vCPUs (AMD EPYC, Intel Xeon).", "melt and quench of the insulator on the channel with PET-MAD, 10 runs (285 atoms): 767 to 13,696 s each on 16 vCPUs (AMD EPYC, Intel Xeon).", "r²SCAN relaxation of the stack in our DFT code, 10 runs (375 atoms): 377 to 1,070 s each on 16 vCPUs (AMD EPYC, Intel Xeon)."]}